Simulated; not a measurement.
{"material": "amorphous SiO₂/largely crystalline HfO₂ with an oxide layer of 50% Ra and 50% Zr", "family": "dipole layers between amorphous silica and largely crystalline hafnia", "design": {"dopant": "Zr", "codopant": "Ra", "share": 50}, "added_cations_1e14_per_cm2": {"Ra": 3.63, "Zr": 3.63}, "method": "Learned potentials made this structure. NEP89 quenched the two films, and PET-MAD relaxed them, and then, with every mass set to 25 u, melted the middle of the stack at 5000 K, held it at 3200 K for 4.5 ps, cooled it to 1400 K in 9 ps and then to 100 K, and relaxed it. r²SCAN at 500 eV (PAW, Γ point, dipole correction) then relaxed it for up to 12 steps, towards 0.12 eV/Å. Atoms tagged 0 stayed where the potentials put them, and those tagged 2 moved as one body. The undoped stacks' and crystalline oxides' values were calculated beforehand in the DFT code, with the same PAW files. A threshold shift is the vacuum step of a blank, which is the same stack with a layer of HfO₂, less this stack's.", "check_against_measurements": "This method missed its check: for six elements, differences between mean shifts were 0.32 V off, where 0.25 was allowed and predicting no change gives 0.44. That supports a large change's direction, and not its size. The other quantities are unchecked. No measured shift was compared for Ra. No measured shift was compared for Zr.", "limits": "There is no silicon channel, gate metal or fixed charge, and the layer was put at the interface by hand. The potentials have no explicit long-range electrostatics. PET-MAD's energies favour large dipoles more than r²SCAN's do, so it probably exaggerates differences between layers. The slab's free faces can set its gap. The melt's height is fixed by an assumed volume for each oxide, which the added thickness mostly repeats.", "note": "This is one small glass. Its step scatters from glass to glass by 0.6 to 1.2 V, depending on the layer, so only the mean of many is a prediction. A state's shares are as the DFT code divides it among the atoms, and another division would give other shares.", "zero_of_the_shifts": "The blank only adds HfO₂ to HfO₂, which should shift nothing, yet its vacuum step lies 0.26 ± 0.05 V from that of the stack with no layer, for an unknown cause. So the zero of these shifts is unsure by about that much, and those from the blank were mostly more negative than the measured ones.", "threshold_shift_of_all_cells_V": {"mean": -0.737, "standard_error": 0.071, "cells": 128, "mean_from_the_stack_with_no_layer": -0.472}, "r2SCAN": {"vacuum_step_hafnia_less_silica_eV": -0.728, "slab_gap_eV": 3.979, "highest_filled_state_shares": {"Si": 0.0, "O": 0.95, "Hf": 0.04, "Ra": 0.0, "Zr": 0.0}, "lowest_empty_state_shares": {"Si": 0.02, "O": 0.58, "Hf": 0.1, "Ra": 0.28, "Zr": 0.02}, "threshold_shift_V": -0.665, "largest_force_left_eV_per_angstrom": 0.116, "dopants": {"Ra": {"effective_coordination_number": 5.74, "oxygen_bond_angstrom": 2.776, "share_of_its_oxygens_on_Si": 0.24, "share_of_its_oxygens_on_Hf": 0.62}, "Zr": {"effective_coordination_number": 4.41, "oxygen_bond_angstrom": 2.003, "share_of_its_oxygens_on_Si": 0.38, "share_of_its_oxygens_on_Hf": 0.38}}, "Si_O_Si_bridges": 44, "oxygens_on_one_Si": 8, "O_O_bonds": 0}, "structure_from_the_learned_potentials": {"cell_angstrom": [10.5, 10.5, 30.0], "elements": "Si O O O O O O O O O Si Si O Si O O O O O Si O O Si Si Si O O Si O O O O O Si Si Si Si O O O Si O Si O O Si O Si O O O O O O O Si Si O O Si O Si Si O O Si O O O O O Si Hf Hf O Hf Hf O O O Hf O Hf O O O O O O O O O O O Hf Hf O O O O O O O O O O O Hf O O O Hf O Hf Hf O Hf O O Hf O Hf Hf O O Hf O O Hf O O Hf Hf O Hf O O O Hf O Hf O O Hf Ra O Ra Ra O O Zr O O O O O O Zr Ra O O Zr Zr O", "tags": "01001000000011111010000110011010001111010101011010101011001001100001111011121212221222222221112211222112122112121211121212221112211121211112122111111111111111111111", "positions_angstrom": [[1.001, 0.464, 6.438], [0.894, 9.417, 10.325], [0.733, 9.462, 5.812], [10.414, 1.648, 6.097], [3.839, 6.455, 12.005], [9.079, 9.995, 8.776], [3.467, 5.588, 7.651], [7.79, 6.24, 5.45], [2.524, 7.428, 5.825], [0.857, 7.606, 7.763], [3.625, 1.691, 6.902], [9.263, 5.832, 6.033], [8.021, 0.592, 12.459], [4.329, 10.034, 12.151], [3.829, 3.278, 12.147], [8.189, 4.489, 12.555], [6.563, 6.43, 11.916], [1.061, 4.887, 8.0], [0.358, 10.107, 12.899], [0.24, 6.236, 8.393], [2.949, 3.075, 7.389], [9.174, 3.035, 8.13], [0.988, 7.881, 6.161], [7.852, 5.528, 11.388], [9.724, 4.113, 13.015], [4.939, 6.402, 5.502], [7.831, 2.153, 6.072], [8.916, 1.577, 11.503], [0.293, 6.467, 9.951], [4.55, 7.909, 7.582], [4.934, 2.217, 10.002], [6.599, 3.22, 8.13], [0.977, 0.293, 8.044], [2.572, 4.368, 8.263], [3.85, 2.26, 13.454], [0.034, 10.458, 9.37], [0.035, 6.52, 11.5], [7.598, 9.068, 10.605], [10.41, 6.859, 5.441], [5.457, 9.01, 12.701], [3.802, 6.824, 6.617], [7.965, 2.421, 10.437], [9.294, 2.764, 6.506], [7.966, 4.89, 9.903], [5.089, 1.95, 6.234], [5.08, 6.255, 11.088], [2.892, 4.01, 9.807], [7.906, 3.385, 9.107], [9.787, 2.539, 12.584], [3.947, 0.714, 8.136], [2.314, 1.863, 13.603], [9.305, 6.053, 7.657], [10.11, 1.074, 10.487], [6.349, 5.993, 7.612], [0.285, 5.022, 12.074], [4.229, 3.515, 10.604], [7.565, 9.588, 9.106], [6.233, 4.165, 5.676], [0.91, 7.629, 12.264], [6.339, 5.727, 6.006], [6.504, 0.295, 8.88], [5.0, 0.727, 9.366], [1.255, 9.239, 11.912], [2.498, 0.951, 5.99], [7.126, 8.416, 8.087], [6.422, 2.822, 6.543], [9.533, 4.225, 5.781], [8.917, 6.806, 11.67], [5.428, 7.234, 9.851], [5.29, 4.728, 10.541], [4.534, 10.252, 10.563], [5.906, 7.376, 8.318], [1.863, 2.719, 20.47], [8.818, 2.772, 20.434], [5.676, 9.461, 18.846], [8.807, 6.985, 24.131], [3.484, 5.221, 19.009], [1.803, 8.239, 22.546], [3.549, 4.397, 17.094], [1.807, 0.265, 22.741], [3.556, 9.652, 23.03], [5.306, 8.24, 22.548], [6.858, 5.21, 19.089], [0.059, 5.835, 24.554], [3.556, 3.028, 24.501], [8.806, 5.513, 22.745], [0.056, 8.275, 24.503], [5.304, 2.989, 22.545], [7.052, 3.027, 24.5], [7.056, 8.278, 24.506], [3.557, 0.588, 24.555], [1.303, 9.255, 18.743], [7.183, 6.86, 20.25], [7.369, 10.288, 16.646], [3.556, 4.4, 23.03], [0.056, 9.65, 23.033], [3.623, 1.724, 20.394], [0.948, 2.57, 15.802], [0.057, 3.027, 24.499], [7.055, 0.588, 24.559], [1.807, 2.99, 22.545], [7.17, 9.315, 20.926], [0.043, 4.142, 20.923], [3.557, 5.838, 24.557], [0.017, 6.904, 20.852], [8.805, 8.24, 22.548], [5.308, 0.264, 22.741], [0.03, 0.278, 19.305], [6.638, 4.656, 17.131], [5.305, 5.514, 22.742], [1.554, 4.052, 18.783], [7.056, 9.65, 23.035], [3.555, 8.884, 20.751], [1.808, 6.985, 24.128], [5.446, 2.499, 20.41], [8.807, 4.322, 19.027], [7.21, 0.263, 18.637], [8.805, 0.263, 22.746], [6.055, 1.88, 18.209], [5.307, 1.735, 24.128], [5.177, 4.033, 19.147], [8.806, 1.736, 24.13], [5.306, 6.985, 24.131], [7.054, 5.839, 24.555], [1.95, 6.602, 19.138], [5.502, 8.212, 20.37], [7.168, 1.464, 20.499], [0.057, 0.588, 24.555], [1.807, 1.737, 24.128], [0.036, 9.453, 20.921], [9.032, 1.567, 18.681], [1.67, 8.186, 20.414], [7.055, 4.401, 23.03], [1.563, 1.48, 18.657], [0.057, 4.401, 23.029], [3.232, 4.358, 20.833], [7.047, 4.05, 20.842], [8.92, 9.49, 18.856], [8.823, 8.07, 20.361], [1.809, 5.515, 22.738], [0.075, 5.526, 19.423], [3.552, 8.279, 24.5], [8.805, 2.989, 22.546], [5.374, 3.084, 16.621], [8.95, 3.346, 16.455], [6.744, 2.216, 15.408], [3.489, 9.75, 17.392], [2.603, 5.312, 13.88], [0.084, 1.634, 20.789], [4.37, 3.218, 14.646], [7.332, 8.541, 12.432], [2.822, 9.458, 12.317], [4.656, 0.883, 13.054], [7.975, 8.918, 14.229], [9.332, 6.843, 18.566], [9.358, 0.96, 15.122], [3.813, 1.694, 16.793], [7.553, 0.478, 14.759], [9.72, 8.445, 16.354], [10.077, 4.596, 14.469], [4.915, 6.622, 19.151], [0.811, 0.853, 14.474], [2.221, 2.75, 17.195], [1.369, 9.996, 15.701]]}, "structure_after_r2SCAN": {"cell_angstrom": [10.5, 10.5, 30.0], "elements": "Si O O O O O O O O O Si Si O Si O O O O O Si O O Si Si Si O O Si O O O O O Si Si Si Si O O O Si O Si O O Si O Si O O O O O O O Si Si O O Si O Si Si O O Si O O O O O Si Hf Hf O Hf Hf O O O Hf O Hf O O O O O O O O O O O Hf Hf O O O O O O O O O O O Hf O O O Hf O Hf Hf O Hf O O Hf O Hf Hf O O Hf O O Hf O O Hf Hf O Hf O O O Hf O Hf O O Hf Ra O Ra Ra O O Zr O O O O O O Zr Ra O O Zr Zr O", "tags": "01001000000011111010000110011010001111010101011010101011001001100001111011121212221222222221112211222112122112121211121212221112211121211112122111111111111111111111", "positions_angstrom": [[1.001, 0.464, 6.438], [0.878, 9.343, 10.25], [0.733, 9.462, 5.812], [10.414, 1.648, 6.097], [3.797, 6.321, 11.955], [9.079, 9.995, 8.776], [3.467, 5.588, 7.651], [7.79, 6.24, 5.45], [2.524, 7.428, 5.825], [0.857, 7.606, 7.763], [3.625, 1.691, 6.902], [9.263, 5.832, 6.033], [8.018, 0.692, 12.436], [4.304, 9.896, 12.066], [3.697, 3.157, 12.115], [8.24, 4.388, 12.577], [6.52, 6.227, 11.924], [1.061, 4.887, 8.0], [0.274, 10.036, 12.751], [0.24, 6.236, 8.393], [2.949, 3.075, 7.389], [9.174, 3.035, 8.13], [0.988, 7.881, 6.161], [7.852, 5.398, 11.408], [9.808, 4.061, 12.985], [4.939, 6.402, 5.502], [7.831, 2.153, 6.072], [8.965, 1.586, 11.484], [0.263, 6.489, 9.935], [4.55, 7.909, 7.582], [4.894, 2.134, 10.03], [6.599, 3.22, 8.13], [0.977, 0.293, 8.044], [2.572, 4.368, 8.263], [3.806, 2.074, 13.374], [0.038, 10.437, 9.36], [0.02, 6.46, 11.484], [7.591, 9.086, 10.614], [10.41, 6.859, 5.441], [5.372, 8.836, 12.654], [3.802, 6.824, 6.617], [7.999, 2.42, 10.419], [9.294, 2.764, 6.506], [7.96, 4.868, 9.89], [5.089, 1.95, 6.234], [5.045, 6.129, 11.054], [2.858, 3.976, 9.795], [7.906, 3.385, 9.107], [9.895, 2.502, 12.548], [3.947, 0.714, 8.136], [2.314, 1.581, 13.578], [9.305, 6.053, 7.657], [10.147, 1.074, 10.452], [6.349, 5.993, 7.612], [0.303, 4.948, 11.978], [4.163, 3.429, 10.605], [7.565, 9.588, 9.106], [6.233, 4.165, 5.676], [0.89, 7.561, 12.239], [6.339, 5.727, 6.006], [6.504, 0.295, 8.88], [4.991, 0.671, 9.365], [1.218, 9.154, 11.84], [2.498, 0.951, 5.99], [7.126, 8.416, 8.087], [6.422, 2.822, 6.543], [9.533, 4.225, 5.781], [8.886, 6.701, 11.659], [5.477, 7.153, 9.862], [5.257, 4.61, 10.504], [4.539, 10.103, 10.478], [5.906, 7.376, 8.318], [1.736, 2.252, 20.298], [8.677, 2.302, 20.244], [5.595, 9.039, 18.651], [8.667, 6.479, 23.956], [3.358, 4.803, 18.878], [1.664, 7.734, 22.372], [3.388, 4.092, 16.937], [1.667, -0.241, 22.567], [3.416, 9.146, 22.856], [5.166, 7.734, 22.374], [6.732, 4.794, 18.948], [-0.081, 5.33, 24.38], [3.416, 2.523, 24.327], [8.666, 5.007, 22.57], [-0.084, 7.769, 24.329], [5.165, 2.483, 22.371], [6.912, 2.522, 24.326], [6.916, 7.772, 24.332], [3.418, 0.082, 24.38], [1.135, 8.786, 18.557], [7.037, 6.437, 20.071], [7.26, 9.924, 16.404], [3.417, 3.894, 22.856], [-0.084, 9.144, 22.858], [3.498, 1.28, 20.218], [0.848, 2.364, 15.656], [-0.083, 2.521, 24.325], [6.915, 0.082, 24.385], [1.667, 2.484, 22.371], [7.038, 8.837, 20.79], [-0.091, 3.674, 20.759], [3.417, 5.332, 24.383], [-0.138, 6.462, 20.708], [8.666, 7.734, 22.374], [5.168, -0.242, 22.566], [-0.096, -0.158, 19.109], [6.518, 4.377, 16.989], [5.165, 5.008, 22.567], [1.434, 3.621, 18.661], [6.916, 9.144, 22.86], [3.412, 8.462, 20.568], [1.668, 6.479, 23.954], [5.33, 2.048, 20.199], [8.655, 3.892, 18.901], [7.095, -0.133, 18.344], [8.665, -0.242, 22.571], [5.915, 1.48, 18.06], [5.167, 1.229, 23.954], [5.038, 3.596, 18.926], [8.666, 1.23, 23.956], [5.166, 6.479, 23.956], [6.915, 5.333, 24.38], [1.809, 6.148, 19.027], [5.367, 7.806, 20.181], [7.046, 1.001, 20.307], [-0.083, 0.082, 24.381], [1.668, 1.231, 23.954], [-0.103, 9.01, 20.741], [8.922, 1.152, 18.473], [1.529, 7.753, 20.231], [6.915, 3.895, 22.856], [1.46, 1.03, 18.467], [-0.083, 3.895, 22.855], [3.127, 3.882, 20.683], [6.882, 3.577, 20.676], [8.762, 9.076, 18.686], [8.68, 7.641, 20.174], [1.669, 5.009, 22.564], [-0.06, 5.098, 19.3], [3.412, 7.773, 24.326], [8.666, 2.483, 22.372], [5.258, 2.78, 16.514], [8.868, 3.17, 16.293], [6.659, 1.952, 15.323], [3.349, 9.452, 17.303], [2.597, 5.082, 13.936], [-0.047, 1.17, 20.605], [4.364, 3.026, 14.545], [7.231, 8.276, 12.324], [2.78, 9.386, 12.22], [4.675, 0.759, 12.914], [7.974, 8.752, 13.999], [9.193, 6.401, 18.41], [9.28, 0.768, 15.051], [3.711, 1.393, 16.598], [7.508, 0.319, 14.547], [9.493, 8.138, 16.236], [10.208, 4.578, 14.416], [4.76, 6.208, 19.016], [0.724, 0.629, 14.417], [2.109, 2.393, 17.055], [1.236, 9.714, 15.583]]}, "run_times": ["melt and quench of 2 cells with the learned potential PET-MAD, 64 runs (164 atoms): 1,951 to 5,797 s each on 4 vCPUs (AMD EPYC, Intel Xeon).", "r²SCAN relaxation, 128 runs (164 atoms): 260 to 1,866 s each on 16 vCPUs (AMD EPYC, Intel Xeon).", "HSE06 single point, 4 runs (164 atoms): 632 to 1,075 s each on 16 vCPUs (AMD EPYC, Intel Xeon)."]}